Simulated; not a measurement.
{"formula": "CdS", "space_group": "P6_3mc", "property": "relaxed structure and ground state", "method": {"name": "r²SCAN+rVV10", "program": "dft", "in_general": "The crystal is relaxed with density functional theory in a plane-wave PAW code, using r²SCAN+rVV10, with spin. That is r²SCAN, a meta-GGA functional, with the nonlocal rVV10 term for dispersion forces. DFT starts from a learned potential's guess (PET-MAD or PET-OMat) where that lies near the starting structure, and from the starting structure too where the guess goes far. A few collinear magnetic orders are tried wherever a moment survives, and the relaxation keeps the starting symmetry unless such an order lowers it. All this is at 0 K, for perfectly ordered crystals, without zero-point energy, spin–orbit coupling or a Hubbard U."}, "values": {"volume_Å3_per_atom": 25.04, "density_g_per_cm3": 4.79, "formation_energy_eV_per_atom": -0.786, "cohesive_energy_eV_per_atom": 2.99, "band_gap_eV": 1.61, "least_direct_gap_eV": 1.61, "magnetic_order": "none"}, "structure": {"cell": {"a": 4.146, "c": 6.731}, "sites": [["Cd", "2b", "1/3", "2/3", 0], ["S", "2b", "1/3", "2/3", 0.3773]], "relaxed_in": "r²SCAN+rVV10", "starting_structure": "a measured one from the Crystallography Open Database", "before_relaxation": {"space_group": "P6_3mc", "cell": {"a": 4.15, "c": 6.737}, "sites": [["Cd", "2b", "1/3", "2/3", 0], ["S", "2b", "1/3", "2/3", 0.375]]}}, "measured": ["Measured at an unlisted temperature: a = 4.150 Å and c = 6.737 Å (Ulrich and Zachariasen, Zeitschrift für Kristallographie, 1925; COD 1011054). Cells that old were often given in kX units, and so may be 0.2% too short. The relaxed volume is 0.3% smaller. In the measured cell, the relaxed fractional coordinates put every atom within 0.01 Å of its measured place."], "notes_on_the_results": {"notes": ["Relaxed CdS: space group P6_3mc, 4 atoms in the primitive cell, 25.04 Å³ per atom, 4.79 g/cm³", "Neighbours: Cd has 4 S (3 at 2.53 and 1 at 2.54 Å) [CdS₄ tetrahedron]. S has 4 Cd (3 at 2.53 and 1 at 2.54 Å).", "Formation energy: −0.786 eV per atom, from hcp Cd (space group P6_3/mmc) and orthorhombic S₈ (space group Fddd).", "Magnetism: no moments survive from a start with parallel spins.", "Band gap (r²SCAN+rVV10): 1.61 eV, direct, at Γ."]}, "run_times": {"this_calculation": ["r²SCAN+rVV10 single point, 2 runs (4 atoms): 6 s (486 k-points) and 17 s (144 k-points, spin-polarised) on 4 vCPUs (Intel Xeon).", "r²SCAN+rVV10 relaxation (4 atoms, 144 k-points, 4 steps): 16 s on 4 vCPUs (Intel Xeon).", "r²SCAN+rVV10 single point with band energies, 2 runs (4 atoms, 144 k-points): 6 s (bands at 3 k-points) and 10 s (bands at 64 k-points) on 4 vCPUs (Intel Xeon).", "Together these used 3.7 vCPU-minutes."]}}